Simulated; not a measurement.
{"formula": "SrYCr2O8", "space_group": "F222", "property": "electric field gradients and quadrupole couplings", "method": {"name": "r²SCAN+U (U = 1 eV on Cr)", "program": "dft", "known_error": "In our tests on 74 crystals, none a known magnet or with a U, 83 quadrupole couplings lay typically 10% from the measured ones, but small ones can be far off, and in four salts with nearly degenerate d orbitals Fe's Mössbauer splittings were mostly 1.6 to 3 times too large."}, "notes": ["The gradients are for atoms at rest. Vzz is the tensor's principal value of largest size. A coupling is the size of eQVzz/h, for the isotope's tabulated quadrupole moment Q (Stone, IAEA, INDC(NDS)-0833, 2021). A site's number counts its element's sites in the structure's order.", "The gradients are those of the magnetic state, whose order, uneven filling of the orbitals or slight distortion can give a site a gradient or an asymmetry that the structure's symmetry forbids. Where it makes a site's atoms differ, the largest is given. An NQR line leaves out the hyperfine field of that order, which would split it.", "The remaining notes are on the crystal's structure and ground state.", "r²SCAN+U can choose the wrong magnetic order, or give one to a crystal that really has none.", "With a U, an order of the d orbitals can distort a crystal far more than it really does."], "caution": "Some of these results are doubtful; see the notes after them.", "structure": {"cell": {"a": 6.352, "b": 10.223, "c": 10.354}, "sites": [["Sr", "4a", 0, 0, 0], ["Y", "4c", 0.25, 0.25, 0.25], ["Cr", "4b", 0, 0, 0.5], ["Cr", "4d", 0.25, 0.25, 0.75], ["O", "16k", 0.0855, 0.1632, 0.8364], ["O", "16k", 0.158, 0.0928, 0.404]], "relaxed_in": "r²SCAN+U (U = 1 eV on Cr)", "starting_structure": "a calculated one from the Alexandria database"}, "values": {"sites": {"Sr": {"Vzz_1e21_V_per_m2": -0.73, "asymmetry": 0.73, "isotope": "87Sr", "quadrupole_coupling_size_MHz": 5.41, "highest_NQR_line_MHz": 0.861}, "Y": {"Vzz_1e21_V_per_m2": 4.84, "asymmetry": 0.03}, "Cr1": {"Vzz_1e21_V_per_m2": 8.76, "asymmetry": 0.07, "isotope": "53Cr", "quadrupole_coupling_size_MHz": 31.8, "highest_NQR_line_MHz": 15.9}, "Cr2": {"Vzz_1e21_V_per_m2": -3.27, "asymmetry": 0.31, "isotope": "53Cr", "quadrupole_coupling_size_MHz": 11.9, "highest_NQR_line_MHz": 6.03}, "O1": {"Vzz_1e21_V_per_m2": 3.49, "asymmetry": 0.26, "Vzz_axis": "at 13° to its shortest bond (to Cr)", "isotope": "17O", "quadrupole_coupling_size_MHz": 2.16, "highest_NQR_line_MHz": 0.641}, "O2": {"Vzz_1e21_V_per_m2": 4.72, "asymmetry": 0.93, "Vzz_axis": "towards a neighbouring Cr", "isotope": "17O", "quadrupole_coupling_size_MHz": 2.92, "highest_NQR_line_MHz": 0.781}}}, "ground_state": {"method": "r²SCAN+U", "program": "dft", "energy_above_hull_meV_per_atom": 54, "magnetic_order": "ferromagnetic", "kind_of_order_is_decided_in_this_method": false}, "notes_on_the_results": {"notes": ["By Löwdin's projections, O1's p orbital along the axis of Vzz holds 1.50 electrons, and the two across it 1.62 each on average; O2's p orbital along the axis of Vzz holds 1.52 electrons, and the two across it 1.67 each on average. These counts move charge from anions to cations, so they compare only between sites with like neighbours, and to about 0.03 electron. In our tests an imbalance of under 0.2 electron followed the gradient poorly.", "Where the asymmetry is near 1, Vzz's sign and axis say little.", "The remaining notes are on the crystal's structure and ground state.", "The crystal's structure is within 0.1 Å of space group I-4m2.", "The crystal's relaxation began in space group I-4m2 with 12 atoms in the primitive cell, and didn't keep that symmetry.", "The magnetic order is undecided, since the lowest states are too close to rank with confidence.", "The electrons with a U may settle in several states, and this is the lowest that a search found in this cell.", "In our tests on oxides of tetravalent or pentavalent Cr, so narrow a gap in r²SCAN with a U was typically a quarter of HSE06's. So it may be several times too narrow, though the only one that we could set against measurement was too wide."]}, "run_times": {"this_property": ["r²SCAN+U single point with electric field gradients (12 atoms, 6×6×6 k-mesh, spin-polarised): 76 s on 4 vCPUs (AMD EPYC).", "r²SCAN+U single point (12 atoms, 6×6×6 k-mesh, spin-polarised): 89 s on 4 vCPUs (AMD EPYC).", "Together these used 11 vCPU-minutes."]}}